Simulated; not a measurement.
{"reaction": "W(OiPr)5 → W(OiPr)4 + OiPr", "what": "Loss of OiPr from pentaisopropoxotungsten as a radical, in the gas", "ligands": {"OiPr": "isopropoxo"}, "about": "Each species is calculated as one uncharged molecule in vacuum, in its lowest form found, whatever its form in a real solid, liquid or vapour. Molecules are chosen to fill series, and some have never been made.", "series": ["Loss of OiPr from M(OiPr)5 as a radical, in the gas", "Loss of X from WX5 as a radical, in the gas"], "method": {"program": "The DFT code, in Gaussian basis sets, with all electrons and scalar relativity (X2C).", "structures": "Shapes, conformers and spins were searched with the learned potential OrbMol-v2. The lowest few of each spin were then relaxed in PBE0-D3(BJ), which also gave the harmonic vibrations. That used x2c-TZVPPall on C and H, and the energies' basis on other atoms.", "energies": "Single points on those structures, each with a search for lower electronic states, in x2c-TZVPPall (quadruple zeta from K on) with added diffuse functions, and with no counterpoise correction. Open shells are unrestricted, and so is a singlet where that lowers it. Each species has the spin that is lowest in ωB97M-V, which is the main method. ωB97M(2) is a double hybrid. Its second-order term can fail badly for a partly filled d shell, above all in the first row.", "thermal_terms": "An ideal gas at 1 bar, of rigid rotors with PBE0-D3(BJ)'s unscaled harmonic vibrations. The entropy of modes under about 100 cm⁻¹ is damped by Grimme's formula. Only one conformer counts, so entropies and free energies of floppy molecules are rough. All the methods share these terms, and the spin–orbit shift.", "charges_and_bond_orders": "Intrinsic charges and spin populations come from the DFT code's own form of intrinsic atomic orbitals, and bond orders are Wiberg–Mayer indices in similar orbitals.", "spin_orbit_coupling": "Its shift is that of self-consistent two-component PBE0, in a triple-zeta basis with spin–orbit core potentials on heavy atoms. A light degenerate radical has its first-order lowering instead, and a free F, Cl or Br atom has its hydride's shift plus that lowering (an atom's from the DFT code's built-in PBE atom)."}, "check_against_measurements": "This reaction counts as unchecked, as the check had too few cases like it. On 30 measured transition metals' bond enthalpies (nearly all to F, Cl or methyl, and none of them to Zr or Hf), ωB97M-V is off by a mean of 18 kJ/mol (4.8%), and passes the marks that were set beforehand.", "check_of_the_search": "Of 139 random reactions that were searched again, with 2.5 times the effort and other random starts, 0 of 263 species and 2 of 32 saddles came out over 4 kJ/mol lower. The largest fall in a barrier was 41 kJ/mol (13%). The reaction enthalpies moved by a mean of 0.1 kJ/mol (0.04%). That leaves out 1 whose repeat hadn't ended.", "products_less_reactants": {"enthalpy_at_298_K_kJ_per_mol": {"ωB97M-V": 324.2, "PBE0-D3(BJ)": 321.1, "r²SCAN-D4": 323.3, "ωB97M(2)": 330.9}, "agreement": "The 4 values agree on its sign. They span 10 kJ/mol, or 3% of ωB97M-V's.", "its_parts_kJ_per_mol": {"ωB97M-V electronic energy": 334.1, "spin–orbit shift": -1.3, "PBE0-D3(BJ) zero-point energy": -8.9, "heating to 298 K": 0.3}, "PBE0-D3(BJ)_entropy_at_298_K_J_per_mol_K": 188, "ωB97M-V_Gibbs_energy_at_1_bar_kJ_per_mol": {"298 K": 268, "500 K": 228, "700 K": 189}, "D3(BJ)_dispersion's_part_of_PBE0's_value_kJ_per_mol": 24.8}, "the_broken_bond_in_PBE0-D3(BJ)": {"ligand": "OiPr", "distances_Å": {"W–O": 1.94}, "bond_order": 0.79, "relaxed_force_constant_N_per_m": 321, "ligand's_intrinsic_charge_e": -0.41, "ligand's_Bader_charge_e": -0.59, "electronic_energy_to_part_the_unrelaxed_fragments_kJ_per_mol": 482, "their_relaxation_afterwards_kJ_per_mol": {"the rest": -145, "the ligand": -6}}, "ceilings_on_the_rate": {"method": "A rough ceiling, as no path was searched: the equilibrium constant, times the rate at which the two products would rejoin if every collision of hard spheres 5 Å across did so, and at most kT/h. A barrier to rejoining, a change of spin or the need to line up makes the real rate lower, perhaps by powers of ten. It's the forward rate alone, in the high-pressure limit, so a small molecule at a reactor's pressure can be far slower, and a surface far faster. The rates aren't checked against measurements, and an error of 10 kJ/mol changes one 8-fold at 300 °C. The methods share their entropies, whose error can be tenfold too, and isn't in the spread.", "200 °C": {"log10_of_the_rate_per_s": {"ωB97M-V": -16.1, "PBE0-D3(BJ)": -15.7, "r²SCAN-D4": -16.0, "ωB97M(2)": -16.8}, "spread_across_methods_in_powers_of_ten": 1.1, "in_ωB97M-V": {"set_by": "the products' parting", "ΔH_kJ_per_mol": 322, "log10_of_the_prefactor_of_exp(−ΔH/RT)_per_s": 19.5}}, "300 °C": {"log10_of_the_rate_per_s": {"ωB97M-V": -9.8, "PBE0-D3(BJ)": -9.5, "r²SCAN-D4": -9.7, "ωB97M(2)": -10.4}, "spread_across_methods_in_powers_of_ten": 0.9, "in_ωB97M-V": {"set_by": "the products' parting", "ΔH_kJ_per_mol": 321, "log10_of_the_prefactor_of_exp(−ΔH/RT)_per_s": 19.4}}, "400 °C": {"log10_of_the_rate_per_s": {"ωB97M-V": -5.4, "PBE0-D3(BJ)": -5.2, "r²SCAN-D4": -5.3, "ωB97M(2)": -5.9}, "spread_across_methods_in_powers_of_ten": 0.8, "in_ωB97M-V": {"set_by": "the products' parting", "ΔH_kJ_per_mol": 320, "log10_of_the_prefactor_of_exp(−ΔH/RT)_per_s": 19.4}}}, "species": [{"species": "W(OiPr)5", "name": "pentaisopropoxotungsten", "formula": "C15H35O5W", "spin": "doublet", "⟨S²⟩_in_ωB97M-V": 0.753, "starts_relaxed": {"by the learned potential": 56, "by DFT, until clearly higher": 2}, "in_PBE0-D3(BJ)": {"bonds_to_the_centre": [{"ligand": "OiPr", "count": 1, "distances_Å": {"W–O": 1.851}, "bond_order": 0.97, "relaxed_force_constant_N_per_m": 418, "ligand's_intrinsic_charge_e": -0.3}, {"ligand": "OiPr", "count": 1, "distances_Å": {"W–O": 1.927}, "bond_order": 0.82, "relaxed_force_constant_N_per_m": 344, "ligand's_intrinsic_charge_e": -0.4}, {"ligand": "OiPr", "count": 2, "distances_Å": {"W–O": 1.884}, "bond_order": 0.92, "relaxed_force_constant_N_per_m": 381, "ligand's_intrinsic_charge_e": -0.34}, {"ligand": "OiPr", "count": 1, "distances_Å": {"W–O": 1.94}, "bond_order": 0.79, "relaxed_force_constant_N_per_m": 321, "ligand's_intrinsic_charge_e": -0.41}], "angles_degrees": {"O–W–O": [87, 88, 89, 94, 95, 119, 120, 121, 171]}, "centre's_charge_e": {"intrinsic": 1.81, "Bader": 2.79}, "centre's_intrinsic_spin_population": 0.88, "dipole_moment_D": 1.29, "highest_filled_level_eV": -4.53, "orbital_gap_eV": 3.35, "zero_point_energy_kJ_per_mol": 1290.0, "entropy_at_298_K_J_per_mol_K": 799, "strongest_harmonic_infrared_bands_[cm⁻¹,km/mol]": [[999, 706], [1012, 240], [1137, 306], [1149, 208], [3129, 331]], "atoms_Å": "W 0.000 0.000 0.000; C -1.363 2.863 -2.613; C -0.347 2.579 -1.532; C 1.005 3.196 -1.813; O -0.195 1.166 -1.424; H -1.524 3.938 -2.707; H -2.317 2.391 -2.377; H -1.014 2.478 -3.574; H -0.719 2.939 -0.566; H 1.406 2.822 -2.757; H 1.712 2.955 -1.017; H 0.921 4.282 -1.879; C 2.454 -0.997 -2.732; C 2.180 -1.610 -1.372; C 2.468 -3.097 -1.346; O 0.827 -1.402 -1.032; H 3.502 -1.125 -3.010; H 2.226 0.070 -2.725; H 1.832 -1.473 -3.493; H 2.808 -1.112 -0.621; H 1.840 -3.615 -2.074; H 3.514 -3.297 -1.586; H 2.257 -3.508 -0.357; C 1.408 -0.282 3.434; C 1.814 0.654 2.316; C 3.286 1.003 2.353; O 1.553 0.024 1.065; H 1.602 0.174 4.407; H 0.343 -0.511 3.368; H 1.970 -1.216 3.370; H 1.212 1.565 2.376; H 3.895 0.100 2.278; H 3.534 1.513 3.286; H 3.546 1.661 1.522; C -3.115 1.769 0.831; C -2.105 1.247 1.836; C -2.066 2.090 3.094; O -0.812 1.217 1.273; H -3.118 1.146 -0.065; H -2.877 2.796 0.544; H -4.122 1.758 1.255; H -2.384 0.218 2.095; H -1.785 3.118 2.853; H -3.041 2.105 3.585; H -1.333 1.692 3.798; C -2.372 -3.244 1.117; C -1.615 -2.544 0.009; C -2.368 -2.538 -1.303; O -1.394 -1.199 0.428; H -1.808 -3.208 2.050; H -2.546 -4.290 0.858; H -3.339 -2.763 1.280; H -0.644 -3.025 -0.140; H -3.324 -2.022 -1.190; H -2.564 -3.559 -1.638; H -1.781 -2.033 -2.072"}}, {"species": "W(OiPr)4", "name": "tetraisopropoxotungsten", "formula": "C12H28O4W", "spin": "singlet", "spins_tried": ["singlet", "triplet"], "starts_relaxed": {"by the learned potential": 138, "by DFT, until clearly higher": 5}, "in_PBE0-D3(BJ)": {"bonds_to_the_centre": [{"ligand": "OiPr", "count": 3, "distances_Å": {"W–O": 1.863}, "bond_order": 0.96, "relaxed_force_constant_N_per_m": 383, "ligand's_intrinsic_charge_e": -0.32}, {"ligand": "OiPr", "count": 1, "distances_Å": {"W–O": 1.836}, "bond_order": 1.04, "relaxed_force_constant_N_per_m": 455, "ligand's_intrinsic_charge_e": -0.26}], "angles_degrees": {"O–W–O": [90, 93, 158, 161]}, "centre's_charge_e": {"intrinsic": 1.21, "Bader": 2.21}, "dipole_moment_D": 1.45, "highest_filled_level_eV": -4.78, "orbital_gap_eV": 4.34, "zero_point_energy_kJ_per_mol": 1033.1, "entropy_at_298_K_J_per_mol_K": 687, "strongest_harmonic_infrared_bands_[cm⁻¹,km/mol]": [[1032, 533], [1166, 692], [1177, 193], [1192, 190], [3135, 270]], "atoms_Å": "W 0.000 0.000 0.000; C 2.943 2.850 0.757; C 2.443 1.853 -0.267; C 3.565 1.058 -0.902; O 1.542 0.980 0.366; H 2.108 3.388 1.207; H 3.487 2.334 1.551; H 3.614 3.574 0.290; H 1.894 2.387 -1.055; H 4.119 0.510 -0.137; H 4.257 1.723 -1.425; H 3.163 0.339 -1.617; C 0.057 -0.081 3.701; C -0.258 -1.280 2.831; C -1.728 -1.641 2.837; O 0.164 -1.031 1.510; H 1.118 0.165 3.647; H -0.205 -0.285 4.741; H -0.514 0.785 3.359; H 0.328 -2.140 3.175; H -2.321 -0.793 2.486; H -1.919 -2.487 2.176; H -2.053 -1.902 3.846; C -2.896 2.075 -1.026; C -1.450 2.485 -1.218; C -1.025 3.562 -0.239; O -0.608 1.364 -1.100; H -3.557 2.935 -1.154; H -3.036 1.671 -0.021; H -3.181 1.309 -1.747; H -1.316 2.858 -2.241; H 0.014 3.848 -0.405; H -1.121 3.192 0.784; H -1.651 4.449 -0.352; C -0.852 -2.442 -2.812; C -1.742 -1.464 -2.072; C -3.148 -1.991 -1.875; O -1.190 -1.184 -0.811; H -1.252 -2.645 -3.807; H -0.787 -3.383 -2.263; H 0.155 -2.034 -2.915; H -1.784 -0.522 -2.636; H -3.625 -2.181 -2.839; H -3.124 -2.925 -1.310; H -3.753 -1.271 -1.323"}}, {"species": "OiPr", "name": "isopropoxyl radical", "formula": "C3H7O", "smiles": "CC(C)[O]", "spin": "doublet", "⟨S²⟩_in_ωB97M-V": 0.754}], "run_times": ["search over shapes, conformers and spins, with the learned potential OrbMol-v2, 3 runs (11 to 56 atoms): 14 to 2,154 s each on 4 vCPUs (AMD EPYC, Intel Xeon).", "PBE0-D3(BJ) relaxations and vibrations, in the DFT code, 2 runs (45 to 56 atoms): 1,338 to 3,797 s each on 32 vCPUs (AMD EPYC).", "single points in four functionals, with PBE0's charges and bond orders, in the DFT code, 2 runs (45 to 56 atoms): 632 to 845 s each on 32 vCPUs (AMD EPYC).", "PBE0-D3(BJ) relaxations and vibrations, in the DFT code (11 atoms): 35 s on 4 vCPUs (AMD EPYC).", "single points in four functionals, with PBE0's charges and bond orders, in the DFT code (11 atoms): 49 s on 4 vCPUs (AMD EPYC).", "PBE0 single points without and with spin–orbit coupling, in the DFT code, 2 runs (45 to 56 atoms): 123 to 617 s each on 16 vCPUs (AMD EPYC).", "PBE0 single points without and with spin–orbit coupling, in the DFT code (11 atoms): 33 s on 4 vCPUs (AMD EPYC).", "PBE0-D3(BJ) single points of the two unrelaxed fragments, in the DFT code (45 atoms): 166 s on 16 vCPUs (Intel Xeon)."]}